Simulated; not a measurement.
{"formula": "PtSiP", "space_group": "P2_1", "property": "refractive index and optical absorption", "method": {"name": "r²SCAN by independent particles, moved to HSE06's gap, without excitons, local fields, phonons or spin–orbit coupling", "program": "dft", "known_error": "In our tests on 54 crystals with direct gaps over 1.2 eV, it missed the refractive index measured below the gap by 3% on average, while Abbe numbers were about a quarter too high, and absorption near the edge was often only half the measured."}, "notes": ["If p, d or f levels of Pt form a band edge, spin–orbit coupling mixes them, which can brighten a weak or forbidden transition, though not one that parity forbids, and can shrink the spread between polarisations.", "The onsets share the error of HSE06's gap. In our tests on nine compounds of Pd, Pt or Ir without moments, none an oxide, fluoride or chloride, HSE06 missed the measured gap by 0.3 eV on average, either way.", "Coordinates of k are in the reciprocal axes of the conventional cell."], "caution": "Some of these results are doubtful; see the notes after them.", "structure": {"cell": {"a": 5.906, "b": 5.948, "c": 6.013, "beta": 113.26}, "sites": [["Pt", "2a", 0.2272, 0, 0.4615], ["Pt", "2a", 0.2355, 0.5007, 0.9592], ["Si", "2a", 0.1659, 0.875, 0.0603], ["Si", "2a", 0.3397, 0.3766, 0.381], ["P", "2a", 0.1671, 0.6203, 0.56], ["P", "2a", 0.3393, 0.119, 0.8779]], "relaxed_in": "r²SCAN", "starting_structure": "a calculated one from the Alexandria database"}, "values": {"refractive_index_at_long_wavelengths": 4.34, "electronic_permittivity": 18.8, "refractive_index_at_589_nm": 4.71, "refractive_index_at_589_nm_by_polarisation": {"along c": 4.41, "perpendicular to the bc plane": 4.93, "along b": 4.79}, "birefringence_at_long_wavelengths": 0.411, "birefringence_at_589_nm": 0.523, "abbe_number": null, "onset_of_direct_absorption_at_1_per_μm_eV": 1.05, "onset_above_band_gap_eV": 0.54, "onset_of_direct_absorption_at_10_per_μm_eV": 1.47, "direct_absorption_at_589_nm_per_μm": 26, "efficiency_of_an_ideal_solar_cell_0.5_μm_thick_by_direct_absorption_percent": 10.2}, "ground_state": {"method": "r²SCAN", "program": "dft", "energy_above_hull_meV_per_atom": 43, "magnetic_order": "none"}, "notes_on_the_results": {"notes": ["Every transition is moved up by 0.30 eV, which makes the least direct gap 0.99 eV, as in HSE06. The band gap in HSE06 is 0.50 eV, and without phonons nothing is absorbed between the two.", "The transition across r²SCAN's least direct gap, at a point near k = (0.04, 0, 0.4), is weak: its Kane energy 2|p|²/m is 0.43 eV, as a mean over polarisations. The first transition at that point whose mean Kane energy is 1 eV or more lies 1.99 eV higher.", "Some polarisation reaches 1 per μm at 1.00 eV, and at 1.11 eV all of them do, a spread of 0.11 eV. The first polarisation lies at 12° from c and the last at 50° from c, 62° apart.", "Up to 8 eV, the mean ε₂, smoothed by 0.1 eV, has a peak of 25 at 3.9 eV.", "Light of 589 nm lies above the direct gap, so the index there is the real part of a complex one, which we haven't tested and which can change fast with the wavelength. The mean index doesn't rise from 656 nm to 486, where it is 4.58 and 4.51, so it has no Abbe number.", "Sunlight (AM1.5G) offers 66.6 mA/cm² above the band gap of 0.50 eV, of which a film 500 nm thick on a mirror, with no reflection at its front, absorbs 46.6 by direct transitions. With only the radiative loss of a perfect absorber with that gap, a film's efficiency would be 10.2%. With so indirect a gap a real film also absorbs with a phonon's help, as silicon does, and could be far more efficient.", "Spin–orbit coupling, which is left out, narrows the least direct gap by 0.06 eV, and may move the onsets by as much.", "The remaining notes are on the crystal's structure and ground state.", "Another structure of this formula, one built by analogy with a form of PtSiSb, in space group Pbca, lies 8 meV per atom below the crystal.", "In r²SCAN, a gap as narrow as this crystal's is often half the real one, or less."]}, "run_times": {"this_property": ["HSE06 single point with band energies, 3 runs (12 atoms, 80 k-points): from 37 s (bands at 9 k-points) to 51 s (bands at 11 k-points) on 16 vCPUs (Intel Xeon), summing to 2.3 min.", "r²SCAN single point with independent-particle optics (12 atoms, 180 k-points, 90-point k-mesh for the optics, 115 bands, k·p interpolation between the k-points): 1.8 min on 4 vCPUs (Intel Xeon).", "r²SCAN single point with independent-particle optics (12 atoms, 180 k-points, 1 k-point for the optics, 37 empty bands): 66 s on 4 vCPUs (Intel Xeon).", "Together these used 48 vCPU-minutes."]}}